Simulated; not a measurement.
{"formula": "CsNaLaCl5", "space_group": "C2/c", "property": "spin–orbit splittings at the band edges", "method": {"name": "r²SCAN with spin–orbit coupling", "program": "dft", "known_error": "In our tests on 11 semiconductors with no atom heavier than tellurium, r²SCAN's split-off energies were typically 5% under the measured ones (in Carrier and Wei, arXiv:cond-mat/0403409), while its gaps are usually too narrow, and its spin splittings have had only one test against measurement (Sakano et al., arXiv:1205.3005)."}, "notes": ["The bands, and so the gap, were made self-consistent with spin–orbit coupling, with no atom moved.", "The crystal has an inversion, which with time reversal keeps every level twofold, so no band's spins are split.", "Coordinates of k are in the reciprocal axes of the conventional cell.", "The remaining notes are on the crystal's structure and ground state.", "The gap of a halide in r²SCAN+rVV10 is typically 25 to 35% too narrow, by our tests."], "values": {"r²SCAN_gap_without_the_coupling_eV": 5.13, "r²SCAN_gap_with_the_coupling_eV": 5.04, "valence_top_at": "zone-boundary point k = (0.5, 0.5, −0.5)", "conduction_bottom_at": "zone-boundary point k = (0.5, 0.5, 0)", "valence_spin_splitting_meV": 0, "valence_spin_splitting_coefficient_α_eV_Å": 0, "conduction_spin_splitting_meV": 0, "conduction_spin_splitting_coefficient_α_eV_Å": 0}, "structure": {"cell": {"a": 8.777, "b": 13.032, "c": 10.219, "beta": 106.81}, "sites": [["Cs", "4e", 0, 0.3504, 0.25], ["Na", "4e", 0, 0.6762, 0.25], ["La", "4a", 0, 0, 0], ["Cl", "4e", 0, 0.087, 0.25], ["Cl", "8f", 0.1046, 0.1937, 0.5972], ["Cl", "8f", 0.1843, 0.4395, 0.9535]], "relaxed_in": "r²SCAN+rVV10", "starting_structure": "a calculated one from the Alexandria database"}, "ground_state": {"method": "r²SCAN+rVV10", "program": "dft", "energy_above_hull_meV_per_atom": 99, "magnetic_order": "none"}, "notes_on_the_results": {"notes": ["Without the coupling, neither edge is a threefold level that lies clear of the other bands, so no split-off energy is given."]}, "run_times": {"this_property": ["r²SCAN single point (16 atoms, 18 k-points): 8 s on 4 vCPUs (Intel Xeon).", "r²SCAN single point (16 atoms, 84 k-points): 14 s on 16 vCPUs (Intel Xeon).", "r²SCAN single point with band energies, 2 runs (16 atoms, 18 k-points): 14 s (bands at 56 k-points) and 19 s (bands at 58 k-points) on 16 vCPUs (Intel Xeon).", "r²SCAN single point with band energies (16 atoms, 18 k-points, bands at 15 k-points): 20 s on 4 vCPUs (Intel Xeon).", "r²SCAN+SOC single point with band energies (16 atoms, 18 k-points, with a search for the band edges over many further k-points): 13 s on 16 vCPUs (AMD EPYC).", "Together these used 18 vCPU-minutes."]}}